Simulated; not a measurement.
{"property": "formation energy and charge levels of a defect in a 2D semiconductor or insulator", "host": "monolayer PdS₂ (pentagonal)", "formula": "PdS2", "defect": "Pt on a site of Pd", "symbol": "Pt_Pd", "series": ["Atoms on a site of Pd, in monolayer PdS₂, with what is put in changing", "Monolayers with Pt on the site of a cation, with the host changing"], "method": "Plane-wave PAW DFT in our DFT code, on a free-standing monolayer that repeats only in its plane, with no symmetry and no vibrations. r²SCAN+rVV10 made 60 rough relaxations in a cell of 48 sites at one k-point, from different sites, remade bonds, random moves and net spins, and from the lowest neutral shapes among 120 relaxations in the learned potential PET-MAD and in another. r²SCAN+rVV10 relaxed the lowest few at each charge in the main cell of 72 sites at Γ, and HSE06, which has no dispersion here, relaxed the lowest few of those, and each charge's shape at the next. r²SCAN+rVV10 also tried HSE06's lowest. rev-vdW-DF2 relaxed only r²SCAN+rVV10's lowest, or failing that HSE06's. Each of these three functionals has its own lattice, which is held. Forces were brought under 0.025 eV/Å. The charges from −2 to +2 were tried. The screened hybrid is a single point on HSE06's structure. It is r²SCAN with a share of exact exchange that follows the sheet's calculated screening, from 7% at short range to 100% at long range. Spin–orbit coupling is only in the values that name it, which are single points with any moment along the normal. Each listed charge's lowest state in the main cell was tested by our DFT code's search for lower electronic states. A charged cell is corrected to a lone defect by our own form of the dielectric-slab correction (after Komsa and others, Phys. Rev. X 4, 031044), with r²SCAN+rVV10's static polarisabilities and the far atoms' potentials.", "lab_check_and_known_error": "This kind missed its lab check for levels, sites and ionisation energies, and passed it for the type of doping. The levels were measured by tunnelling in Mo and W dichalcogenides on substrates, while these sheets are free, and are themselves uncertain by 0.1 to 0.35 eV. With spin–orbit shifts added, HSE06's one-electron levels missed 21 measured depths by 0.30 eV on average (14% of the gap, against a mark of 10%), mostly by being shallower, and ordered 87% of clearly different pairs rightly. Its charge transition levels missed 12 by 0.29 eV (15%), the screened hybrid's by 0.27 (14%), and both ordered only 55% rightly. HSE06 had the measured type of doping in 24 of 26 cases, and the site, shape or spin in 10 of 14, some of them measured on thicker crystals, and two hosts' ionisation energies missed by 3% on average. Before doubtful measurements were set aside those were 25 of 29, 10 of 15 and, for three hosts, 6%. No formation energy was checked against a measurement. In r²SCAN+rVV10, and mostly in Mo and W dichalcogenides, a cell about twice as large moved formation energies and levels by 0.02 eV on average (under 1% of the mean energy or gap), though a shallow carrier's can move by 0.2. In that functional VASP repeated 49 formation energies to 0.02 eV on average (0.7% of their mean size), and 99 levels to under 0.01 eV (0.3% of the gap). In 59 cases from across this kind, a search with three times the starts found an HSE06 state that was over 0.1 eV lower (4% of a typical gap) at 10 of 195 charges, by up to 0.85 eV, though at none in a Mo or W dichalcogenide.", "definitions": "A defect counts as named while its guests stay near their sites and no other atom leaves its own by most of a bond. Other defects of the same atoms, such as swaps, weren't searched in full. Charge transition levels are thermodynamic, between the lowest shapes and spins found at each charge, and include the weakly screened energy of charging a sheet in vacuum. Of the band gaps, only the screened hybrid's and G₀W₀'s have that energy too, so a level just beyond another method's edge (a negative depth) can be inside a free sheet's gap. The screened hybrid's depths can be a few tenths of an eV too large, as its gap is mostly wider than G₀W₀'s and lacks spin–orbit coupling. A substrate or a dielectric would narrow the gap, and make donors and acceptors shallower. A carrier spreads over the cell if its mean weight on the outer half of the atoms is over 60% of that on all. A charge that is only such a carrier isn't counted, and a method that doesn't hold a charge has no value for its levels. A defect that is positive at mid-gap acts as a donor, and one that is negative as an acceptor, while a neutral one may still be a deep trap. There two charges are given where a level lies within 0.1 eV, and a neutral defect's spread carrier counts as given up. The screening length is 2π times the in-plane polarisability. One-electron levels are Kohn–Sham eigenvalues above that method's valence band, aligned by the far atoms with no charge correction. They're among the ten bands on either side of the last filled one, less those that spread over the cell. Without spin or spin–orbit coupling each holds two electrons. HSE06's solid reservoirs have r²SCAN+rVV10's cells, which are scaled to its own minimum unless they hold layers, chains or molecules. In a limit that is rich in one of the host's elements, the monolayer sets the other's, and no further compound is considered. A method in which the monolayer is unstable against its elements has no such limits. Heights count from the bent sheet, and nearest atoms are in Å from the defect's middle, with z along the normal. Moments are Hirshfeld's. A small v is a vacancy.", "notes": ["HSE06 suits metals poorly, so its formation energies that rest on metallic Pd are less sure, though the levels don't rest on that. In HSE06, r²SCAN+rVV10 and rev-vdW-DF2 that metal has a cohesion of about 3.0, 4.4 and 4.0 eV an atom.", "HSE06 suits metals poorly, so its formation energies that rest on metallic Pt are less sure, though the levels don't rest on that. In HSE06, r²SCAN+rVV10 and rev-vdW-DF2 that metal has a cohesion of about 4.9, 6.1 and 5.9 eV an atom.", "At the charge +2, r²SCAN+rVV10 didn't hold a further hole at the defect.", "In r²SCAN+rVV10 the level to the charge +1 lies well inside the valence band, and isn't listed.", "At the charge -1, r²SCAN+rVV10 didn't hold a further electron at the defect.", "At the charge -2, r²SCAN+rVV10 didn't hold a further electron at the defect."], "host_values": {"lattice_constants_Å": {"HSE06": [5.427, 5.524], "r²SCAN+rVV10": [5.407, 5.526], "rev-vdW-DF2": [5.435, 5.551]}, "bonds_in_HSE06_Å": {"S–S": [2.08], "Pd–S": [2.31, 2.32]}, "band_gap_eV": {"HSE06": 2.19, "screened hybrid": 2.76, "r²SCAN+rVV10": 1.44, "rev-vdW-DF2": 1.3, "r²SCAN+rVV10 with spin–orbit coupling": 1.41, "G₀W₀ from r²SCAN, on HSE06's structure": 2.49}, "valence_band_from_the_vacuum_eV": {"HSE06": -6.2, "screened hybrid": -6.53, "r²SCAN+rVV10": -5.75, "rev-vdW-DF2": -5.78, "r²SCAN+rVV10 with spin–orbit coupling": -5.75}, "static_screening_length_in_r²SCAN+rVV10_Å": 24.8, "formation_energy_eV_per_formula_unit": {"HSE06": -1.29, "r²SCAN+rVV10": -0.65, "rev-vdW-DF2": -0.58}}, "formation_energy_when_neutral_eV": {"from fcc Pt and fcc Pd": {"HSE06": -0.15, "r²SCAN+rVV10": -0.12, "rev-vdW-DF2": -0.09}, "on the two limits": "They are lower bounds, since a guest's own compounds with the host's elements may form first, which can raise them by several eV.", "S-rich, with Pt from fcc Pt": {"HSE06": -1.44, "r²SCAN+rVV10": -0.76, "rev-vdW-DF2": -0.67}, "Pd-rich, with Pt from fcc Pt": {"HSE06": -0.15, "r²SCAN+rVV10": -0.12, "rev-vdW-DF2": -0.09}}, "charge_with_the_Fermi_level_at_mid_gap": {"HSE06": "0", "screened hybrid": "0", "r²SCAN+rVV10": "0", "rev-vdW-DF2": "0"}, "charges_stable_within_the_gap": {"HSE06": [0], "screened hybrid": [0]}, "charge_transition_levels": [], "agreement_of_the_methods": "HSE06, r²SCAN+rVV10 and rev-vdW-DF2 agree on the sign of the formation energy from the elements, and span 0.06 eV, or 40% of the largest. HSE06, screened hybrid, r²SCAN+rVV10 and rev-vdW-DF2 agree on its charge at mid-gap.", "states": [{"charge": 0, "method": "HSE06", "net_spin_μB": 0, "structure": "One Pt lies on a site of Pd, with 4 S at 2.30 Å.", "Bader_charges_e": ["Pt +0.29"], "one_electron_levels_in_the_gap_eV": {"HSE06": [], "r²SCAN+rVV10 with spin–orbit coupling": []}, "nearest_atoms": ["Pt 0.00 0.00 0.00", "S -0.56 2.14 0.62", "S 0.56 -2.14 -0.62", "S -2.14 -0.60 0.60", "S 2.14 0.61 -0.61", "S 3.28 -0.61 0.65", "S -3.28 0.61 -0.66", "S 0.57 3.37 -0.64", "S -0.57 -3.37 0.64"]}], "lowest_neutral_shapes_of_the_search": [{"method": "r²SCAN+rVV10, roughly, in the small cell", "above_the_lowest_eV": 0.0, "net_spin_μB": 0, "structure": "One Pt lies on a site of Pd, with 4 S at 2.30 Å."}, {"method": "r²SCAN+rVV10, roughly, in the small cell", "above_the_lowest_eV": 1.51, "net_spin_μB": 0, "structure": "One S lies 0.13 Å outwards and 0.95 Å sideways from a site of S, with 1 S at 2.06 Å and 2 Pd at 2.37 and 2.39 Å. One S lies 0.15 Å outwards and 0.98 Å sideways from a site of S, with 1 S at 2.06 Å, 1 Pt at 2.35 Å and 1 Pd at 2.40 Å. From it, that site's other neighbours are 1 Pd at 3.45 Å. One Pt lies 0.39 Å along the normal and 0.16 Å sideways from a site of Pd, with 4 S at 2.26, 2.29 and 2.35 (×2) Å. The sheet bends by 0.4 Å across the cell."}], "run_times": ["r²SCAN+rVV10 single point in our DFT code (48 atoms): 17 s on 4 vCPUs (AMD EPYC).", "r²SCAN+rVV10 rough relaxations of the search, up to eight in turn, in our DFT code, 14 runs (48 atoms): 75 to 1,780 s each on 4 vCPUs (AMD EPYC, Intel Xeon).", "relaxations with a learned potential, and not DFT (48 atoms): 9 s on one shared H100.", "relaxations with the learned potential PET-MAD, and not DFT (48 atoms): 100 s on 16 vCPUs (AMD EPYC).", "r²SCAN+rVV10 single point in our DFT code, 3 runs (72 atoms): 25 to 53 s each on 16 vCPUs (AMD EPYC, Intel Xeon).", "r²SCAN+rVV10 relaxation in our DFT code, 9 runs (72 atoms): 58 to 181 s each on 16 vCPUs (AMD EPYC, Intel Xeon).", "HSE06 single point in our DFT code (72 atoms): 10 s on one H200.", "HSE06 relaxation in our DFT code (72 atoms): 10 s on one H200.", "HSE06 search for a lower electronic state in our DFT code (72 atoms): 24 s on one H200.", "r²SCAN+rVV10 search for a lower electronic state in our DFT code (72 atoms): 264 s on 16 vCPUs (Intel Xeon).", "screened hybrid single point in our DFT code (72 atoms): 21 s on one H200.", "screened hybrid single point with a search for a lower electronic state in our DFT code (72 atoms): 32 s on one H200.", "rev-vdW-DF2 single point in our DFT code (72 atoms): 16 s on 16 vCPUs (AMD EPYC).", "rev-vdW-DF2 relaxation with a search for a lower electronic state in our DFT code (72 atoms): 64 s on 16 vCPUs (AMD EPYC).", "r²SCAN+rVV10 spin–orbit single point in our DFT code (72 atoms): 13 s on one H200.", "r²SCAN+rVV10 spin–orbit single point with a search for a lower electronic state in our DFT code (72 atoms): 15 s on one H200."]}